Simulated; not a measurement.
{"formula": "GaAlS3", "space_group": "Cmc2_1", "property": "large polarons", "method": {"name": "r²SCAN+rVV10, by Fröhlich's model and Feynman's solution of it, from the band masses, the Born charges and the vibrations at Γ, with the response to a field in r²SCAN", "program": "dft", "known_error": "In our tests on six simple semiconductors and halides, the electrons' coupling lay within 20% of the value that follows from measurements in five (listed by Devreese, arXiv:cond-mat/0004497) and was half of it in CuCl (whose measured phonon we took from memory), and holes, edges of d or f bands and compounds of Pb, Bi or Po weren't tested."}, "notes": ["Masses are in electron masses, at the polar phonons' energy from each band edge, and α is the Fröhlich coupling. The model leaves out short-range forces, which can trap a carrier whatever its α.", "Here k is in the reciprocal vectors of the cell that is given.", "The remaining notes are on the crystal's structure and ground state.", "The gap in r²SCAN+rVV10 is typically 20 to 30% too narrow, by our tests."], "caution": "The crystal's structure or ground state is in some doubt; see the notes after the results.", "structure": {"cell": {"a": 3.599, "b": 18.502, "c": 5.874}, "sites": [["Ga", "4a", 0, 0.1181, 0], ["Al", "4a", 0, 0.3294, 0.0599], ["S", "4a", 0, 0.1112, 0.3766], ["S", "4a", 0, 0.2263, 0.7971], ["S", "4a", 0, 0.4322, 0.3275]], "relaxed_in": "r²SCAN+rVV10", "starting_structure": "a calculated one from the Alexandria database"}, "values": {"electron_frohlich_coupling": null, "electron_polaron_binding_meV": null, "electron_polaron_mass_m_e": null, "hole_frohlich_coupling": 1.45, "hole_polaron_binding_meV": 74, "hole_polaron_mass_m_e": 1.7, "mean_longitudinal_polar_phonon_meV": 50}, "ground_state": {"method": "r²SCAN+rVV10", "program": "dft", "energy_above_hull_meV_per_atom": 5, "magnetic_order": "none"}, "notes_on_the_results": {"notes": ["ε∞ is 5.57 and ε₀ is 9.51, and 1/ε∞ − 1/ε₀, as a mean over directions, is 0.0726. The longitudinal polar modes that screen most lie between 38 and 57 meV.", "Electrons, at a point near k = (0, 1, 0.28): the conductivity mass is 0.47, and α uses ⟨√m⟩² = 0.52. Summed over the polar modes, α is 0.86, and with a mean phonon of 50 meV the length √(ħ/2mω) is 12.2 Å. The polaron is bound by 43.1 meV, and its mass is 0.56. With the band's anisotropy, the coupling adds to the polaron's mass, to first order, as α = 0.98 would in a round band. By direction and band, the masses run from about 0.32 to 1.6 or more, so one mass stands for them only roughly. None of these numbers for the electrons counts as a value, since in r²SCAN+rVV10 another valley at a point near k = (0.31, 1, 0), or a flat stretch of the band, lies within 0.05 eV of their edge, and the model leaves that out.", "Holes, at a point near k = (0.05, 0, 0): the conductivity mass is 1.2, and α uses ⟨√m⟩² = 1.4. Summed over the polar modes, α is 1.45, and with a mean phonon of 50 meV the length √(ħ/2mω) is 7.3 Å. The polaron is bound by 74.3 meV, and its mass is 1.7. With the band's anisotropy, the coupling adds to the polaron's mass, to first order, as α = 1.85 would in a round band. By direction and band, the masses run from about 0.46 to 2.8 or more, so one mass stands for them only roughly.", "Each band within 0.12 eV of an edge is calculated out to 0.4 Å⁻¹ from it, and interpolated smoothly between the calculated directions. The conductivity mass is from the carriers' mean squared speed in those bands, by Boltzmann's weights. Their kT is set to two fifths of the phonons' energy, so that a parabolic band's current would be carried at that energy.", "For the coupling and the range of masses, a band is taken as a parabola in each direction, which understates α and the polaron's mass where it flattens further out. Where it doesn't reach the phonons' energy, the parabola is fitted where it comes nearest to that, and is rough. In the coupling, a split-off band counts by its Boltzmann factor at 300 K, or is left out if it's over 0.04 eV away and flat in some direction. A polaron's mass is the conductivity mass times the factor that Feynman's whole solution gives for the ellipsoid that best fits its band.", "The remaining notes are on the crystal's structure and ground state.", "The crystal lies 5 meV per atom above another structure of this formula, one built by analogy with a form of GaCrSe₃, in space group Pnma."]}, "run_times": {"this_property": ["r²SCAN+rVV10 finite-difference Γ-point phonons with their ground state (10 atoms, 60 k-points): 41 s on 16 vCPUs (Intel Xeon).", "r²SCAN DFPT permittivity and Born charges with their ground state (10 atoms, 60 k-points, further k-points of its own for the field's response): 15 s on 16 vCPUs (AMD EPYC).", "r²SCAN+rVV10 single point with band energies, 2 runs (10 atoms, 60 k-points): 5 s (bands at 106 k-points) and 5 s (bands at 99 k-points) on 16 vCPUs (AMD EPYC).", "r²SCAN+rVV10 single point with band energies, 5 runs (10 atoms, 60 k-points): from 7 s (bands at 1 k-point) to 11 s (bands at 14 k-points) on 4 vCPUs (Intel Xeon), summing to 46 s.", "r²SCAN+rVV10 single point with band energies (10 atoms, 60 k-points, bands at 169 k-points): 47 s on 4 vCPUs (Intel Xeon).", "Together these used 24 vCPU-minutes."]}}